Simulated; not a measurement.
{"formula": "Ca2CoNi2As3", "space_group": "Immm", "property": "electric field gradients and quadrupole couplings", "method": {"name": "r²SCAN", "program": "our DFT code", "known_error": "In our tests on 74 crystals, none a known magnet or with a U, 83 quadrupole couplings lay typically 10% from the measured ones, but small ones can be far off, and in four salts with nearly degenerate d orbitals Fe's Mössbauer splittings were mostly 1.6 to 3 times too large."}, "notes": ["The gradients are for atoms at rest. Vzz is the tensor's principal value of largest size. A coupling is the size of eQVzz/h, for the isotope's tabulated quadrupole moment Q (Stone, IAEA, INDC(NDS)-0833, 2021). A site's number counts its element's sites in the structure's order.", "The gradients are those of the magnetic state, whose order, uneven filling of the orbitals or slight distortion can give a site a gradient or an asymmetry that the structure's symmetry forbids. Where it makes a site's atoms differ, the largest is given. An NQR line leaves out the hyperfine field of that order, which would split it.", "The remaining notes are on the crystal's structure and ground state.", "r²SCAN puts the magnetic metals Cr, Fe and Co too low in energy beside many of their compounds, so one that has been made can seem unstable, most of all where that element is among its competing phases.", "r²SCAN can give a metal moments that are too large, or that the real one lacks, and can choose the wrong order."], "caution": "Some of these results are doubtful; see the notes after them.", "structure": {"cell": {"a": 3.999, "b": 4.007, "c": 34.305}, "sites": [["Ca", "4i", 0, 0, 0.0713], ["Ca", "4j", 0.5, 0, 0.3236], ["Co", "4i", 0, 0, 0.2507], ["Ni", "2b", 0, 0.5, 0.5], ["Ni", "2d", 0.5, 0, 0.5], ["Ni", "4i", 0, 0, 0.3919], ["As", "4i", 0, 0, 0.4587], ["As", "4j", 0.5, 0, 0.1378], ["As", "4j", 0.5, 0, 0.2162]], "relaxed_in": "r²SCAN", "starting_structure": "a calculated one, made by putting other elements into a structure from the Materials Project or the Crystallography Open Database and relaxing it with the learned potential PET-OMat"}, "values": {"sites": {"Ca1": {"Vzz_1e21_V_per_m2": 0.6, "asymmetry": 0.0, "isotope": "43Ca", "quadrupole_coupling_size_MHz": 0.587, "highest_NQR_line_MHz": 0.126}, "Ca2": {"Vzz_1e21_V_per_m2": -0.8, "asymmetry": 0.95, "isotope": "43Ca", "quadrupole_coupling_size_MHz": 0.791, "highest_NQR_line_MHz": 0.153}, "Co": {"Vzz_1e21_V_per_m2": -2.86, "asymmetry": 0.13, "isotope": "59Co", "quadrupole_coupling_size_MHz": 29.0, "highest_NQR_line_MHz": 6.21}, "Ni1": {"Vzz_1e21_V_per_m2": -5.24, "asymmetry": 0.16, "isotope": "61Ni", "quadrupole_coupling_size_MHz": 20.5, "highest_NQR_line_MHz": 10.3}, "Ni2": {"Vzz_1e21_V_per_m2": -3.78, "asymmetry": 0.58, "isotope": "61Ni", "quadrupole_coupling_size_MHz": 14.8, "highest_NQR_line_MHz": 7.8}, "Ni3": {"Vzz_1e21_V_per_m2": -2.8, "asymmetry": 0.32, "isotope": "61Ni", "quadrupole_coupling_size_MHz": 11.0, "highest_NQR_line_MHz": 5.58}, "As1": {"Vzz_1e21_V_per_m2": 2.75, "asymmetry": 0.68, "Vzz_axis": "along c (towards a neighbouring Ni)", "isotope": "75As", "quadrupole_coupling_size_MHz": 20.6, "highest_NQR_line_MHz": 11.1}, "As2": {"Vzz_1e21_V_per_m2": 19.4, "asymmetry": 0.11, "Vzz_axis": "along c", "isotope": "75As", "quadrupole_coupling_size_MHz": 146, "highest_NQR_line_MHz": 73.0}, "As3": {"Vzz_1e21_V_per_m2": 14.9, "asymmetry": 0.1, "Vzz_axis": "along c", "isotope": "75As", "quadrupole_coupling_size_MHz": 112, "highest_NQR_line_MHz": 56.3}}}, "ground_state": {"method": "r²SCAN", "program": "our DFT code", "energy_above_hull_meV_per_atom": 41, "magnetic_order": "ferromagnetic", "kind_of_order_is_decided_in_this_method": false}, "notes_on_the_results": {"notes": ["At As1, a coarser mesh of k-points changes the gradient by 6%.", "By Löwdin's projections, As1's p orbital along the axis of Vzz holds 1.23 electrons, and the two across it 1.36 each on average; As2's p orbital along the axis of Vzz holds 1.12 electrons, and the two across it 1.43 each on average; As3's p orbital along the axis of Vzz holds 1.11 electrons, and the two across it 1.33 each on average. These counts move charge from anions to cations, so they compare only between sites with like neighbours, and to about 0.03 electron. In our tests such counts followed large changes of a gradient, but not always those of about 10%.", "The gradient at Ni1, Ni2 and Ni3 is less sure than the known error says. In our repeats of gradients over 0.3 × 10²¹ V/m² that passed our other checks, our DFT code's and VASP's sizes differed by over a quarter at 17 of 48 sites of Ni and 12 of 44 of Ir, against 4% of all others.", "At Ca1, Ca2, Co, Ni1, Ni2 and Ni3, a coarser mesh of k-points may change the gradient by up to a quarter, or by 0.04 × 10²¹ V/m² where it is small.", "Where the asymmetry is near 1, Vzz's sign and axis say little.", "The remaining notes are on the crystal's structure and ground state.", "The magnetic order is undecided, since the lowest states are too close to rank with confidence."]}, "run_times": {"this_property": ["Our DFT code, r²SCAN single point with electric field gradients, 2 runs (32 atoms, spin-polarised): 2.5 min (96 k-points) and 5.9 min (200 k-points) on 16 vCPUs (AMD EPYC).", "Our DFT code, r²SCAN single point (32 atoms, 200 k-points, spin-polarised): 6.5 min on 16 vCPUs (AMD EPYC).", "Together these used 4.0 vCPU-hours."]}}